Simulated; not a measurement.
{"formula": "CaCu2O4", "space_group": "I4_1/a", "property": "surface energy and band edges", "of": {"face": "(1 0 1)", "termination": "half a plane of Cu, with Ca at 0.61 Å beneath it as cut"}, "method": {"name": "r²SCAN on a slab, with HSE06 for the band edges that are marked so", "program": "dft", "known_error": "In our tests on ten faces, ionisation energies were on average 0.4 eV off in HSE06 and 0.8 in r²SCAN, and up to 1.1 and 1.7 too low (MgO), and seven faces' affinities 0.3 and 0.4 eV off on average, and up to 0.9 and 1.2; the surface energy is untested."}, "notes": ["The band edges are the crystal's own, and leave out the face's states in the gap.", "The cut leaves half of one plane on each side, and a face that ends in a whole plane can have very different values.", "The cut breaks 19.1 Ca–O (2.42 to 2.46 Å) and 6.4 Cu–O (1.83 Å) bonds per nm², for the two new faces together.", "The slab is bare and stoichiometric. A learned potential (PET-OMat) chose its cut and starting positions, from which r²SCAN relaxed it, with its middle held. A reconstruction may have been missed.", "The remaining notes are on the crystal's structure and ground state.", "In our tests on oxides and fluorides of Cu or Ag that is beyond divalent, the gap in r²SCAN was typically 45 to 65% narrower than HSE06's, which may itself be too wide."], "caution": "Some of these results are doubtful; see the notes after them.", "structure": {"origin_choice": 2, "cell": {"a": 5.706, "c": 9.391}, "sites": [["Ca", "4a", 0, 0.25, 0.125], ["Cu", "8d", 0, 0, 0.5], ["O", "16f", 0.1423, 0.0246, 0.3257]], "relaxed_in": "r²SCAN", "starting_structure": "a calculated one from the Materials Project", "slab": {"atoms": 140, "thickness_A": 24.4, "surface_cell": {"a": 6.19, "b": 10.17, "gamma": 95.3}}}, "values": {"surface_energy_J_per_m2": 1.57, "ionisation_energy_eV": 5.05, "electron_affinity_eV": 4.08, "ionisation_energy_hse06_eV": 6.15, "electron_affinity_hse06_eV": 3.88, "gap_at_face_eV": 0.29, "filled_surface_states_above_valence_top_eV": 0.69, "tensile_surface_stress_averaged_over_directions_N_per_m": -0.1, "outer_atoms_move_out_from_slab_middle_A": {"Cu": -0.33}}, "ground_state": {"method": "r²SCAN", "program": "dft", "energy_above_hull_meV_per_atom": 0, "magnetic_order": "none"}, "notes_on_the_results": {"notes": ["Relaxing forms new O–O bonds of 1.40 Å.", "Another cut of this face, which the learned potential puts about as low or lower, wasn't calculated to the end or failed a check.", "The remaining notes are on the crystal's structure and ground state.", "Learned potentials relaxed some other structures of this formula and put them higher, and DFT didn't calculate them, so one may still be lower."]}, "run_times": {"this_property": ["The learned potential PET-OMat, first guess at the structure, which DFT may not use (14 atoms): 9 s on 4 vCPUs (AMD EPYC).", "The learned potential PET-OMat, screening and relaxations of candidate slabs, 3 runs (at most 128 atoms): from 2.2 min (1 face) to 7.4 min (12 faces) on 16 vCPUs (AMD EPYC), summing to 12 min.", "r²SCAN single point, 30 runs: from 17 s (14 atoms, 210 k-points) to 14 min (140 atoms, 54 k-points, cell with vacuum) on 16 vCPUs, summing to 2.0 h.", "r²SCAN single point (70 atoms, 54 k-points, cell with vacuum): 9 s on one H100 GPU.", "r²SCAN single point, 4 runs: from 19 s (14 atoms, 225 k-points) to 2.9 min (14 atoms, 1,260 k-points) on 4 vCPUs, summing to 4.1 min.", "r²SCAN relaxation in a fixed cell, 10 runs (cell with vacuum): from 64 s (84 atoms, 9 k-points, 7 steps) to 9.9 min (70 atoms, 24 k-points, 7 steps) on 16 vCPUs (AMD EPYC), summing to 43 min.", "HSE06 single point with band energies (14 atoms, 5×5×5 k-mesh, bands at 2 k-points): 44 s on 16 vCPUs (AMD EPYC).", "r²SCAN single point with band energies (14 atoms, 5×5×5 k-mesh, bands at 1 k-point): 9 s on 4 vCPUs (AMD EPYC).", "r²SCAN single point with band energies, 3 runs (140 atoms, cell with vacuum): from 3.6 min (15 k-points, bands at 17 k-points) to 15 min (45 k-points, bands at 17 k-points) on 16 vCPUs (AMD EPYC), summing to 25 min.", "HSE06 single point, unfinished (70 atoms, 8 k-points, cell with vacuum): 5.0 h on 16 vCPUs (AMD EPYC).", "HSE06 single point, 3 runs (84 atoms, cell with vacuum): from 24 min (4 k-points) to 1.7 h (8 k-points) on 32 vCPUs (AMD EPYC), summing to 2.8 h.", "Together these used 225 vCPU-hours and 9 s of an H100.", "These runs were for 8 cuts of its faces together."]}}